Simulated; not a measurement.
{"formula": "Li2EuGeSe2S2", "space_group": "C2", "property": "magnetic ground state among collinear orders", "method": {"name": "r²SCAN", "program": "dft", "known_error": "On compounds whose moments are Eu's in our tests, it told rightly whether a magnet has a net moment or is an antiferromagnet in 40 of 65, gave a net moment to 25 of the 51 antiferromagnets, and gave moments to all 6 that have no magnetic order. Its competing phases and elements may have used any of our builds. Put on one zero, their energies agreed within 0.13 meV per atom in nine of ten, but about one magnetic run in fifty ended in another state."}, "notes": ["The moments are spins alone, and a site's is that within a sphere whose radius is about 0.4 of its atom's shortest bond.", "r²SCAN can make the volume of a compound of divalent Eu 5% too small.", "r²SCAN puts europium's filled 4f states too high, so the real gap may be much wider than r²SCAN's."], "caution": "Some of these results are doubtful; see the notes after them.", "values": {"magnetic_order": "antiferromagnetic", "kind_of_order_is_decided_in_this_method": true, "net_moment_μB_per_formula_unit": 0.0, "site_moments_μB": {"Eu": [6.88, -6.88]}, "list_of_orders": [{"order": "the ground state's order (spins opposed in all of the Eu–Eu pairs at 6.13 Å, none at 6.20 Å and half at 6.71 Å)", "energy_meV_per_magnetic_atom": -1.6}, {"order": "spins opposed in all of the Eu–Eu pairs at 6.13 Å, all at 6.20 Å and none at 6.71 Å", "energy_meV_per_magnetic_atom": -1.5}, {"order": "spins opposed in half of the Eu–Eu pairs at 6.13 Å, half at 6.20 Å and half at 6.71 Å", "energy_meV_per_magnetic_atom": -1.1}, {"order": "spins opposed in half of the Eu–Eu pairs at 6.13 Å, half at 6.20 Å and all at 6.71 Å", "energy_meV_per_magnetic_atom": -0.9}, {"order": "parallel spins", "energy_meV_per_magnetic_atom": 0}]}, "structure": {"cell": {"a": 10.272, "b": 6.707, "c": 6.708, "beta": 129.86}, "sites": [["Li", "4c", 0.2496, 0, 0.2658], ["Eu", "2a", 0, 0.4934, 0], ["Ge", "2b", 0, 0.0146, 0.5], ["Se", "4c", 0.1652, 0.8045, 0.8659], ["S", "4c", 0.164, 0.2023, 0.4675]], "relaxed_in": "r²SCAN", "starting_structure": "a calculated one from the Open Quantum Materials Database"}, "ground_state": {"method": "r²SCAN", "program": "dft", "energy_above_hull_meV_per_atom": 5}, "notes_on_the_results": {"notes": ["By their coarse meshes of k-points, the list's energies can be several meV off.", "Spins are opposed in all of the Eu–Eu pairs at 6.13 Å and in none at 6.20 Å. The pairs that Se or S bridges at over 140° are Eu–Se–Eu at 6.13 Å (149°), all opposed; and Eu–S–Eu at 6.20 Å (151°), all parallel. With its spins parallel, the net moment is 7.00 μB per formula unit, which counts the spin outside the spheres too.", "This is the lowest state found from six collinear starts. The list's distances and energies, per Eu, are from rougher runs with fewer k-points, on the structure relaxed from parallel spins. With the full k-points, and relaxed only where that promised a gain, this state lies 1.5 meV per Eu below parallel spins. Relaxing this order promised next to no gain, so its structure is the one to which the parallel start relaxed. The list leaves out further states, from −0.6 up."]}}